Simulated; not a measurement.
{"material": "BeO with Zn on 41.7% of the cation sites, stress-free", "series": ["BeO with n Zn on cation sites, in a cell of 48 formula units, stress-free: the number n changes"], "method": "Plane-wave PAW DFT in our DFT code, with static nuclei, in a neutral periodic cell of 48 formula units, Be28Zn20O48. Structures were searched with the learned potential PET-MAD, which also proposed the steps, and relaxed on r²SCAN+rVV10's forces at the k-point (¼, ¼, ¼). Values in r²SCAN, PBEsol and LDA are each relaxed again in that functional, on its own lattice, and HSE06's are single points on the r²SCAN+rVV10 structures. Energies, gaps and charges are taken on four k-points that include Γ, after a search for lower electronic states, which also tries spin in the main method, and in the others if the gap is narrow. A gap is between the last filled and the first empty level there, a defect's included. The smooth cutoff is centred at 570 eV, or 510 eV in HSE06. The cell's size and c/a are free, and it keeps its hexagonal or cubic shape. The cations are in one fixed quasi-random arrangement. Coordinations are Hoppe's effective ones, with their weighted bond lengths. The layered structure is the wurtzite's own cell, relaxed with each column's mean buckling held at zero, so it needn't be a minimum. Rock salt and zinc blende have a quasi-random arrangement of their own. Two cells' levels are lined up by the mean electrostatic potential at their O atoms. There is no vibrational, surface or interface energy.", "known_errors": ["The checks against measurements give mean differences, for r²SCAN+rVV10 unless another method is named. Our marks were set beforehand. A value's is in brackets, and changes between compositions or stresses have to be within 50% of their size, with 80% going the right way.", "The lattice constant a, against AlScN and GaScN films: 0.8% off on 13 values (mark 1%); the changes are 31% off; 9 of 9 go the right way. This met our marks.", "The ratio c/a, against AlScN, AlBN, GaScN and ZnMgO films: 0.9% off on 20 values (mark 1.5%); the changes are 33% off; 12 of 12 go the right way. This met our marks.", "The HSE06 gap, against AlScN, AlBN, AlYN and ZnMgO films: 12% off on 13 values (mark 10%); the changes are 39% off; 7 of 8 go the right way. This missed our marks.", "The dopant's share past which rock salt is lower than wurtzite, against where it first appears in films: 33% off on 4 values (mark 25%). This missed our marks. It's 49% against 35 to 40% in AlScN, 37% against 58% in ZnMgO, and 19% against 30% in AlCrN.", "Other dopants weren't checked, nor the effects of vacancies or strain.", "VASP's r²SCAN+rVV10 differs by 1% on 7 energies (of 339 meV per formula unit on average).", "In undoped crystals, on 33 energies (of 350 meV per formula unit on average), the differences from the RPA are 3% for r²SCAN+rVV10, 5% for r²SCAN, 9% for PBEsol, 6% for LDA and 4% for HSE06.", "A doped cell's stress-free phases are searched twice, the second time harder. So a lower form may remain.", "Another quasi-random arrangement of the dopants changed 36 energies between phases by 5% on average, and 27 meV per formula unit at most."], "energy_over_the_wurtzite_phase_meV_per_formula_unit": {"layered hexagonal (held flat)": {"r²SCAN+rVV10": 254.0, "r²SCAN": 244.7, "PBEsol": 248.4, "LDA": 269.2, "HSE06": 235.8, "methods_agree_on_the_sign": "yes"}, "zinc blende": {"r²SCAN+rVV10": -14.4, "r²SCAN": -13.4, "PBEsol": -15.4, "LDA": -17.4, "HSE06": -10.6, "methods_agree_on_the_sign": "yes"}}, "lowest_of_these": {"r²SCAN+rVV10": "zinc blende", "r²SCAN": "zinc blende", "PBEsol": "zinc blende", "LDA": "zinc blende", "HSE06": "zinc blende"}, "changes": {"from": "BeO, stress-free", "the layered hexagonal (held flat) phase's energy over the wurtzite phase's, in meV per formula unit": {"r²SCAN+rVV10": -36.6, "r²SCAN": -20.3, "PBEsol": -49.1, "LDA": -65.9, "HSE06": -23.6, "methods_agree_on_the_sign": "yes"}, "the zinc blende phase's energy over the wurtzite phase's, in meV per formula unit": {"r²SCAN+rVV10": -28.0, "r²SCAN": -27.6, "PBEsol": -28.8, "LDA": -29.7, "HSE06": -26.4, "methods_agree_on_the_sign": "yes"}, "the wurtzite phase's gap, in eV": {"r²SCAN+rVV10": -5.01, "r²SCAN": -5.0, "PBEsol": -4.6, "LDA": -4.85, "HSE06": -4.75, "methods_agree_on_the_sign": "yes"}, "the wurtzite phase's last filled and first empty levels, in eV": {"HSE06": [0.69, -4.06]}}, "phases": {"wurtzite": {"search": "PET-MAD relaxed 51 starts, of which 51 kept this phase, and r²SCAN+rVV10 refined 2.", "r²SCAN+rVV10": {"a_A": 2.912, "c_A": 4.719, "c_over_a": 1.62, "mean_u": 0.3769, "least_and_most_buckling_of_a_column_A": [0.4, 0.75], "volume_per_cation_site_A3": 17.33, "by_element": {"Be": {"coordination": 3.9, "bond_A": 1.674, "bader_charge_e": 1.76}, "Zn": {"coordination": 4.0, "bond_A": 1.935, "bader_charge_e": 1.28}, "O": {"coordination": 3.3, "bond_A": 1.73, "bader_charge_e": -1.56}}}, "r²SCAN": {"a_A": 2.92, "c_A": 4.728}, "PBEsol": {"a_A": 2.916, "c_A": 4.73}, "LDA": {"a_A": 2.883, "c_A": 4.682}, "gap_eV": {"r²SCAN+rVV10": 3.54, "r²SCAN": 3.56, "PBEsol": 2.92, "LDA": 3.09, "HSE06": 4.87}}, "layered hexagonal (held flat)": {"r²SCAN+rVV10": {"a_A": 2.993, "c_A": 4.686, "c_over_a": 1.566, "mean_u": 0.5, "least_and_most_buckling_of_a_column_A": [0.0, 0.0], "volume_per_cation_site_A3": 18.18, "by_element": {"Be": {"coordination": 3.2, "bond_A": 1.616, "bader_charge_e": 1.76}, "Zn": {"coordination": 3.8, "bond_A": 1.944, "bader_charge_e": 1.31}, "O": {"coordination": 2.5, "bond_A": 1.661, "bader_charge_e": -1.57}}}, "r²SCAN": {"a_A": 2.989, "c_A": 4.776}, "PBEsol": {"a_A": 3.001, "c_A": 4.682}, "LDA": {"a_A": 2.977, "c_A": 4.574}, "gap_eV": {"r²SCAN+rVV10": 3.33, "r²SCAN": 3.35, "PBEsol": 2.73, "LDA": 2.9, "HSE06": 4.61}, "last_filled_and_first_empty_levels'_shifts_from_the_wurtzite_phase_eV": {"HSE06": [0.07, -0.19]}}, "rock salt": {"search": "PET-MAD relaxed 27 starts, of which 0 kept this phase, and r²SCAN+rVV10 refined 2.", "not_found": "In r²SCAN+rVV10 it distorted past our own limit of 0.40 Å rms. It ended 0.84 Å rms from that lattice's sites. That end lies at +340.6 meV per formula unit from the wurtzite phase."}, "zinc blende": {"search": "PET-MAD relaxed 51 starts, of which 51 kept this phase, and r²SCAN+rVV10 refined 2.", "r²SCAN+rVV10": {"a_A": 4.101, "volume_per_cation_site_A3": 17.24, "by_element": {"Be": {"coordination": 3.9, "bond_A": 1.671, "bader_charge_e": 1.76}, "Zn": {"coordination": 4.0, "bond_A": 1.938, "bader_charge_e": 1.27}, "O": {"coordination": 3.3, "bond_A": 1.725, "bader_charge_e": -1.56}}}, "r²SCAN": {"a_A": 4.11}, "PBEsol": {"a_A": 4.107}, "LDA": {"a_A": 4.063}, "gap_eV": {"r²SCAN+rVV10": 3.41, "r²SCAN": 3.43, "PBEsol": 2.8, "LDA": 2.98, "HSE06": 4.72}, "last_filled_and_first_empty_levels'_shifts_from_the_wurtzite_phase_eV": {"HSE06": [0.01, -0.14]}}}, "r²SCAN+rVV10_structure_of_the_wurtzite_phase": {"cell_A": [[8.737, 0.0, 0.0], [0.0, 10.089, 0.0], [0.0, 0.0, 9.438]], "fractional_positions": {"Be": "0.9979 0.0076 0.9821; 0.1613 0.2405 0.9893; 0.9900 0.0079 0.5032; 0.1472 0.2547 0.5084; 0.9929 0.1673 0.7453; 0.1491 0.4088 0.7480; 0.9958 0.6760 0.2664; 0.1506 0.9239 0.2543; 0.9889 0.4949 0.5150; 0.9914 0.6691 0.7456; 0.1553 0.9186 0.7495; 0.3323 0.1732 0.2570; 0.5072 0.4105 0.2558; 0.5176 0.2509 0.4981; 0.5064 0.7512 0.9947; 0.5136 0.9245 0.2526; 0.5091 0.9079 0.7508; 0.8334 0.2508 0.9753; 0.6813 0.0023 0.5034; 0.8354 0.2497 0.5163; 0.6773 0.1613 0.7368; 0.8318 0.4182 0.7462; 0.6615 0.4963 0.9923; 0.8412 0.9130 0.2579; 0.6835 0.4962 0.5095; 0.8365 0.7395 0.5081; 0.6774 0.6668 0.7525; 0.8405 0.9187 0.7378", "Zn": "0.9999 0.1603 0.2490; 0.1599 0.4088 0.2546; 0.9876 0.4919 0.9950; 0.1529 0.7627 0.0074; 0.1514 0.7627 0.4996; 0.3354 0.9951 0.0098; 0.5058 0.2471 0.0045; 0.3354 0.0088 0.4892; 0.3277 0.1596 0.7352; 0.5070 0.4131 0.7398; 0.3248 0.4924 0.0045; 0.3388 0.6776 0.2458; 0.3343 0.4844 0.4951; 0.5211 0.7589 0.5048; 0.3289 0.6718 0.7532; 0.6769 0.9993 0.9947; 0.6760 0.1659 0.2563; 0.8319 0.4186 0.2594; 0.8312 0.7563 0.0016; 0.6664 0.6644 0.2485", "O": "0.9968 0.9843 0.1711; 0.1840 0.2363 0.1691; 0.9906 0.1697 0.4555; 0.1332 0.4074 0.4571; 0.9993 0.0051 0.6801; 0.1403 0.2534 0.6815; 0.9968 0.1675 0.9279; 0.1580 0.3908 0.9248; 0.0012 0.5302 0.1952; 0.1469 0.7665 0.2158; 0.9806 0.6526 0.4433; 0.1376 0.9418 0.4244; 0.9934 0.4997 0.6928; 0.1392 0.7624 0.7037; 0.9974 0.6630 0.9135; 0.1480 0.9360 0.9212; 0.3387 0.0050 0.2176; 0.4860 0.2540 0.2094; 0.3268 0.1980 0.4381; 0.5338 0.4080 0.4395; 0.3352 0.9676 0.6948; 0.5214 0.2330 0.6694; 0.3175 0.1730 0.9371; 0.5140 0.4249 0.9394; 0.3544 0.4897 0.2136; 0.5079 0.7795 0.1727; 0.3367 0.6717 0.4524; 0.5302 0.9341 0.4258; 0.3050 0.4855 0.7014; 0.5272 0.7523 0.7064; 0.3461 0.6792 0.9618; 0.5057 0.9000 0.9231; 0.6802 0.9831 0.1983; 0.8367 0.2540 0.1505; 0.6799 0.1661 0.4597; 0.8348 0.4088 0.4642; 0.6738 0.9960 0.6842; 0.8344 0.2493 0.6898; 0.6835 0.1723 0.9117; 0.8095 0.4076 0.9206; 0.6489 0.4876 0.1713; 0.8519 0.7607 0.2070; 0.6919 0.6498 0.4519; 0.8374 0.9189 0.4422; 0.6881 0.5113 0.6835; 0.8347 0.7515 0.6864; 0.6556 0.6560 0.9351; 0.8572 0.9265 0.9102"}}, "run_times": ["one phase's search with PET-MAD, and its r²SCAN+rVV10 relaxations in our DFT code, 6 runs (96 atoms): 70 to 679 s each on 8 vCPUs (AMD EPYC 9755, Intel Xeon).", "one route's r²SCAN+rVV10 relaxations and elastic bands in our DFT code, with starts and steps from PET-MAD (96 atoms): 984 s on 8 vCPUs (AMD EPYC 9755).", "r²SCAN+rVV10 single points in our DFT code, with a search for lower electronic states and Bader charges (96 atoms): 470 s on 8 vCPUs (AMD EPYC 9755).", "the phases, bands and saddle relaxed again in r²SCAN, in our DFT code, with steps from PET-MAD (96 atoms): 589 s on 8 vCPUs (AMD EPYC 9755).", "r²SCAN single points in our DFT code, with a search for lower electronic states (96 atoms): 82 s on 8 vCPUs (AMD EPYC 9755).", "the phases, bands and saddle relaxed again in PBEsol, in our DFT code, with steps from PET-MAD (96 atoms): 300 s on 8 vCPUs (AMD EPYC 9755).", "PBEsol single points in our DFT code, with a search for lower electronic states (96 atoms): 92 s on 8 vCPUs (AMD EPYC 9755).", "the phases, bands and saddle relaxed again in LDA, in our DFT code, with steps from PET-MAD (96 atoms): 488 s on 8 vCPUs (AMD EPYC 9755).", "LDA single points in our DFT code, with a search for lower electronic states (96 atoms): 83 s on 8 vCPUs (AMD EPYC 9755).", "HSE06 single points in our DFT code, with a search for lower electronic states (96 atoms): 26 s on one H100."]}